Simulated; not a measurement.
{"formula": "Ca5Ir19P12", "space_group": "P-62m", "property": "plasma frequency and Fermi velocity", "method": {"name": "r²SCAN", "program": "The DFT code and BoltzTraP2 26.3.1", "known_error": "In our tests on 28 metals, its plasma frequencies missed the measured ones by 13% in the median and were mostly too high, most of all in the magnets Fe and FeSn, at 1.7 and 2.6 times the measured."}, "notes": ["BoltzTraP2 interpolated the bands from 120 irreducible k-points. The sums over the Fermi surface are at 300 K, without spin–orbit coupling. The plasma frequency is Drude's, unscreened. All electrons are taken to have one mean free path λ, which isn't calculated. Correlations that make electrons heavier are left out."], "structure": {"cell": {"a": 12.587, "c": 3.968}, "sites": [["Ca", "2c", "1/3", "2/3", 0], ["Ca", "3g", 0.1823, 0, 0.5], ["Ir", "1a", 0, 0, 0], ["Ir", "3f", 0.5383, 0, 0], ["Ir", "3g", 0.7132, 0, 0.5], ["Ir", "6j", 0.1808, 0.8024, 0], ["Ir", "6k", 0.1306, 0.4924, 0.5], ["P", "3f", 0.358, 0, 0], ["P", "3f", 0.8196, 0, 0], ["P", "6k", 0.1734, 0.6892, 0.5]], "relaxed_in": "r²SCAN", "starting_structure": "a measured one from the Crystallography Open Database"}, "values": {"plasma_frequency_eV": 1.18, "rms_fermi_velocity_1e5_m_per_s": 1.48, "resistivity_times_mean_free_path_1e-16_ohm_m2": 60.2, "lowest_plasma_frequency_eV": 0.95, "highest_plasma_frequency_eV": 1.55, "resistivity_times_mean_free_path_along_best_axis_1e-16_ohm_m2": 35.1, "resistivity_times_mean_free_path_along_worst_axis_1e-16_ohm_m2": 93.8}, "ground_state": {"method": "r²SCAN", "program": "dft", "energy_above_hull_meV_per_atom": 0, "magnetic_order": "none"}, "notes_on_the_results": {"notes": ["The plasma frequency is 0.95 eV in the ab plane and 1.55 along c, with a root mean square of 1.18. On their own k-mesh, these sums have 0.37 states per eV and atom at the Fermi level.", "The resistivity times λ is 93.8 × 10⁻¹⁶ Ω m² in the ab plane and 35.1 along c, with a harmonic mean of 60.2."]}, "run_times": {"this_property": ["r²SCAN single point with band energies, 5 runs (36 atoms, 160 k-points): from 63 s (bands at 28 k-points) to 4.1 min (bands at 320 k-points) on 16 vCPUs (AMD EPYC), summing to 12 min.", "BoltzTraP2, band interpolation and Boltzmann transport, 3 runs (36 atoms, 13 bands): from 3 s (54 irreducible k-points) to 4 s (120 irreducible k-points) on 4 vCPUs (AMD EPYC), summing to 11 s.", "Together these used 3.1 vCPU-hours."]}}